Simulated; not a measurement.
{"formula": "BaW3O9", "space_group": "Pmma", "property": "relaxed structure and formation energy", "method": {"name": "r²SCAN+U (U = 3 eV on W)", "program": "dft", "known_error": "On oxides and halides with a U in our tests, it missed measured formation enthalpies by 0.03 eV per atom and volumes by 1% on average. Its competing phases and elements may have used any of our builds. Put on one zero, their energies agreed within 0.13 meV per atom in nine of ten, but about one magnetic run in fifty ended in another state."}, "notes": ["The values with spin–orbit coupling rest on a further run, with no atom moved and the spins started along c. All the others leave it out.", "The hull is built from a list of measured and predicted phases of these elements, in the same method. Most of those were relaxed by a learned potential and then loosely by DFT, which in a few left the potential's cell as it was.", "The energies of the metals with a U, and of O₂, F₂ and Cl₂, each have a shift that is fitted to measured formation enthalpies.", "The states at the Fermi level are averaged over about 0.1 eV.", "A label such as W1 counts that element's sites, in the structure's order.", "The formation energy is relative to bcc Ba, W's fitted energy and O₂'s fitted energy.", "Our list of phases has no other structure of this formula, so none was compared.", "The formation energy isn't corrected for spin–orbit coupling.", "The magnetic orders were compared without spin–orbit coupling, which is strong on W, and can change which is lowest.", "r²SCAN+U can choose the wrong magnetic order, or give one to a crystal that really has none.", "A U can give moments to a compound with one d electron that really has none, as it does the metal SrVO₃, and VO₂, whose ions really pair."], "caution": "Some of these results are doubtful; see the notes after them.", "structure": {"cell": {"a": 7.684, "b": 5.797, "c": 8.218}, "sites": [["Ba", "2e", 0.25, 0, 0.3853], ["W", "2a", 0, 0, 0], ["W", "4j", 0.0038, 0.5, 0.6946], ["O", "2e", 0.25, 0, 0.0041], ["O", "2f", 0.25, 0.5, 0.3159], ["O", "2f", 0.25, 0.5, 0.6899], ["O", "4h", 0, 0.2875, 0.5], ["O", "8l", 0.0032, 0.2473, 0.1697]], "relaxed_in": "r²SCAN+U (U = 3 eV on W)", "before_relaxation": {"source": "a calculated one from the Alexandria database", "space_group": "P2/m", "cell": {"a": 7.841, "b": 5.909, "c": 8.413, "beta": 90.18}, "sites": [["Ba", "2m", 0.2493, 0, 0.6162], ["W", "1a", 0, 0, 0], ["W", "1d", 0.5, 0, 0], ["W", "2n", 0.003, 0.5, 0.3069], ["W", "2n", 0.4956, 0.5, 0.3071], ["O", "2k", 0, 0.2878, 0.5], ["O", "2l", 0.5, 0.2881, 0.5], ["O", "2m", 0.2567, 0, 0.9936], ["O", "2n", 0.2502, 0.5, 0.3097], ["O", "2n", 0.2515, 0.5, 0.6826], ["O", "4o", 0.0053, 0.246, 0.8255], ["O", "4o", 0.4968, 0.2448, 0.8262]]}}, "values": {"formation_energy_eV_per_atom": -2.435, "energy_above_hull_meV_per_atom": 7, "band_gap_eV": 0.0, "states_at_fermi_level_per_eV_per_atom": 0.09, "unenhanced_sommerfeld_coefficient_mJ_per_K2_per_mol_of_atoms": 0.22, "density_g_per_cm3": 7.56, "volume_Å3_per_atom": 14.08, "magnetic_order": "antiferromagnetic", "kind_of_order_is_decided_in_this_method": true, "net_moment_μB_per_formula_unit": 0.0, "band_gap_with_spin_orbit_eV": 0.0, "states_at_fermi_level_with_spin_orbit_per_eV_per_atom": 0.1, "dimensions_of_bonding": 3, "is_polar": false, "nearest_neighbours_Å": {"W–O": 1.84, "Ba–O": 2.71}, "neighbours": {"Ba": "11 O at 2.71 to 3.13 Å", "W1": "6 O (2 at 1.92 and 4 at 2.00 Å) [WO₆ octahedron]", "W2": "6 O at 1.84 to 2.02 Å [WO₆ octahedron, angles 75 to 105°]", "O1 and O5": "2 W at 1.84 to 2.00 Å (173 to 178° apart) and 1 Ba at 2.97 to 3.13 Å", "O2": "2 W at 1.95 Å (175° apart) and 2 Ba at 2.95 Å", "O3": "2 W at 1.89 Å (178° apart)", "O4": "2 W at 2.02 Å (105° apart) and 2 Ba at 2.71 Å"}, "shortest_distances_of_other_pairs_Å": {"W–W": 3.2, "Ba–W": 3.55}, "lowest_mixture_of_other_formulas": [{"formula": "BaWO4", "space_group": "I4_1/a", "share_of_atoms": 0.462, "formation_energy_eV_per_atom": -2.812, "structure_is_from": "the Materials Project"}, {"formula": "W17O47", "space_group": "P2/m", "share_of_atoms": 0.379, "formation_energy_eV_per_atom": -2.182, "structure_is_from": "the Materials Project"}, {"formula": "WO2", "space_group": "P4_2/mnm", "share_of_atoms": 0.16, "formation_energy_eV_per_atom": -1.988, "structure_is_from": "the Materials Project"}], "energy_above_that_mixture_meV_per_atom": 7}, "notes_on_the_results": {"notes": ["DFT reaches this structure both by itself and after a learned potential has taken the relaxation's first steps. No distortion of lower symmetry was looked for, except any that an order of spins or orbitals brings, so the crystal may be unstable against one.", "The crystal's relaxation began in space group P2/m with 26 atoms in the primitive cell, and ended within 0.03 Å of the higher symmetry of space group Pmma.", "Through its 11 O, Ba shares faces with 6 W, edges with 2 Ba, and corners with 2 Ba and 4 W. Through its 6 O, W1 shares faces with 2 Ba, and corners with 6 W (W–O–W 173 to 178°). Through its 6 O, W2 shares faces with 2 Ba, an edge with 1 W, and corners with 2 Ba and 4 W (W–O–W 173 to 178°).", "The relaxed crystal is itself among the listed phases, one from Alexandria.", "Occupations of the d shells' natural orbitals, out of 1 for each spin, with U = 3 eV on W: W1, majority 0.88, 0.50, 0.49, 0.35, 0.32 and minority 0.33, 0.31, 0.26, 0.24, 0.18; W2, 0.39, 0.38, 0.37, 0.36, 0.34 in both spins.", "The electrons with a U may settle in several states, and this is the lowest that a search found in this cell.", "The crystal comes out as a metal with its U, which suits insulators: a U favours moments, and an order of charges or orbitals that would open a gap can be missed."]}, "run_times": {"relaxation_and_ground_state": ["The learned potential PET-MAD, first guess at the structure, which DFT may not use (26 atoms): 11 s on 4 vCPUs (AMD EPYC).", "r²SCAN+U single point, 13 runs (26 atoms): from 20 s (48 k-points, light settings) to 68 s (24 k-points, spin-polarised) on 4 vCPUs (Intel Xeon), summing to 9.5 min.", "r²SCAN+U single point, 20 runs (spin-polarised): from 14 s (26 atoms, 48 k-points, light settings) to 2.4 min (52 atoms, 24 k-points, light settings) on 16 vCPUs (Intel Xeon), summing to 12 min.", "r²SCAN+U search for the lowest filling of the orbitals, 3 runs (spin-polarised, light settings): from 37 s (52 atoms, 4 k-points) to 13 min (26 atoms, 8 k-points) on 4 vCPUs, summing to 18 min.", "r²SCAN+U relaxation, 8 runs: from 36 s (26 atoms, 24 k-points, spin-polarised, 8 steps) to 13 min (52 atoms, 60 k-points, spin-polarised, 15 steps) on 16 vCPUs (Intel Xeon), summing to 30 min.", "r²SCAN+U single point (52 atoms, 24 k-points, spin-polarised, light settings): 66 s on 16 vCPUs (Intel Xeon).", "r²SCAN+U single point with band energies (52 atoms, 126 k-points, bands at 115 k-points, spin-polarised): 4.7 min on 16 vCPUs (Intel Xeon).", "r²SCAN+U single point with density of states (52 atoms, 36 k-points, 288-point k-mesh for the density of states, spin-polarised): 3.6 min on 16 vCPUs (Intel Xeon).", "r²SCAN+U+SOC single point with density of states (52 atoms, 36 k-points, 288-point k-mesh for the density of states): 11 min on 16 vCPUs (Intel Xeon).", "Together these used 19 vCPU-hours."]}}